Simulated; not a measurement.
{"formula": "MgMnScS4", "space_group": "C2/c", "property": "magnetic ordering temperature, exchange couplings and magnons", "method": {"name": "r²SCAN fit to collinear orders' energies, with a classical Monte Carlo", "program": "The DFT code and UppASD 6.0.2", "known_error": "On insulators in our tests, it came within a quarter of the measured ordering temperature for 8 of 17, and was mostly too high."}, "notes": ["The couplings are from the energies of collinear orders, with the relaxed crystal held. 16 runs were made, in cells of up to 56 atoms. The k-meshes have 16 to 32 points.", "The magnons are from linear spin-wave theory without anisotropy.", "The Curie–Weiss temperature is much rougher than an ordering temperature, and can have the wrong sign where couplings compete.", "A coupling's neighbours are the number of such pairs that an atom of its first site has, on average.", "With the same couplings, quantum spins S would have mean-field and Curie–Weiss temperatures (S + 1)/S times as large as these classical ones.", "For Cr, Mn, Fe and Ni, r²SCAN's couplings are about 1.2 to 2.2 times too strong (judging by Alaei et al., arXiv:2504.15764). Classical spins order too low, which partly hides that in the temperature.", "The remaining notes are on the crystal's structure and ground state.", "r²SCAN can choose the wrong magnetic order, or give one to a crystal that really has none."], "caution": "The crystal's structure or ground state is in some doubt; see the notes after the results.", "structure": {"cell": {"a": 10.226, "b": 10.247, "c": 7.491, "beta": 132.66}, "sites": [["Mg", "4e", 0, 0.3814, 0.25], ["Mn", "4c", 0.25, 0.25, 0], ["Sc", "4a", 0, 0, 0], ["S", "8f", 0.0131, 0.2482, 0.9916], ["S", "8f", 0.2349, 0.0164, 0.9706]], "relaxed_in": "r²SCAN", "starting_structure": "a calculated one from the Materials Project"}, "values": {"neel_temperature_K": 96, "mean_field_temperature_K": 142, "curie_weiss_temperature_K": 17, "model_keeps_the_order": true, "magnon_bandwidth_meV": 31, "fastest_magnon_speed_km_per_s": 9.4, "slowest_magnon_speed_km_per_s": 4.2, "mean_spins_with_what_they_induce_μB": {"Mn": 4.0}, "chief_couplings": [{"pair": "Mn–Mn", "distance_Å": 3.77, "neighbours": 2, "spins": "opposed", "J_meV": -9.4}, {"pair": "Mn–Mn", "distance_Å": 6.35, "neighbours": 4, "spins": "opposed", "J_meV": 0.7}, {"pair": "Mn–Mn", "distance_Å": 7.24, "neighbours": 2, "spins": "parallel", "J_meV": -0.7}, {"pair": "Mn–Mn", "distance_Å": 7.24, "neighbours": 2, "spins": "parallel", "J_meV": -0.45}, {"pair": "Mn–Mn", "distance_Å": 7.49, "neighbours": 2, "spins": "parallel", "J_meV": 1.6}, {"pair": "Mn–Mn", "distance_Å": 7.52, "neighbours": 2, "spins": "parallel", "J_meV": 4.5}, {"pair": "Mn–Mn", "distance_Å": 7.52, "neighbours": 2, "spins": "parallel", "J_meV": 1.6}, {"pair": "Mn–Mn", "distance_Å": 7.54, "neighbours": 2, "spins": "parallel", "J_meV": 3.7}]}, "ground_state": {"method": "r²SCAN", "program": "dft", "energy_above_hull_meV_per_atom": 48, "magnetic_order": "antiferromagnetic"}, "notes_on_the_results": {"notes": ["They are fitted to E = −Σ J e·e over pairs of unit vectors, so a positive J favours parallel spins. There are 8 couplings, out to 7.5 Å, which take in those of longer bonds. The fit misses the energies by 0.30 meV per spin, where those energies span 31 meV per spin.", "All of one atom's couplings add up to: Mn +36.8 meV. In such a sum each counts as positive where it favours this order. In the model, parallel spins lie 16 meV per spin above this order, with the structure held.", "In the model this order is stable against every small turn, so no spiral, canting or other order lies lower.", "The remaining notes are on the crystal's structure and ground state.", "The crystal's relaxation began in space group Imma with 14 atoms in the primitive cell, and didn't keep that symmetry.", "Against the structure on which the magnetic orders were first compared, the lowest one's relaxation strains the crystal by up to 4.0% and shifts atoms by up to 0.11 Å.", "Without a U, the gap in r²SCAN of a compound with moments on an open d shell can be several times too narrow."]}, "run_times": {"this_property": ["r²SCAN single point, 16 runs (spin-polarised): from 20 s (28 atoms, 32 k-points) to 2.4 min (56 atoms, 16 k-points) on 16 vCPUs, summing to 15 min.", "UppASD, classical Heisenberg Monte Carlo temperature scan with the model's ground state and spin waves (4 spins and 36 couplings per cell, supercells of some thousands of spins): 30 s on 16 vCPUs (AMD EPYC).", "Together these used 4.1 vCPU-hours."]}}